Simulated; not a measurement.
{"material": "amorphous SiO₂/largely crystalline HfO₂ with an oxide layer of 50% Ba and 50% Tl", "family": "dipole layers between amorphous silica and largely crystalline hafnia", "design": {"dopant": "Tl", "codopant": "Ba", "share": 50}, "added_cations_1e14_per_cm2": {"Ba": 3.63, "Tl": 3.63}, "method": "Learned potentials made this structure. NEP89 quenched the two films, and PET-MAD relaxed them, and then, with every mass set to 25 u, melted the middle of the stack at 5000 K, held it at 3200 K for 4.5 ps, cooled it to 1400 K in 9 ps and then to 100 K, and relaxed it. r²SCAN at 500 eV (PAW, Γ point, dipole correction) then relaxed it for up to 12 steps, towards 0.12 eV/Å. Atoms tagged 0 stayed where the potentials put them, and those tagged 2 moved as one body. The undoped stacks' and crystalline oxides' values were calculated beforehand in the DFT code, with the same PAW files. A threshold shift is the vacuum step of a blank, which is the same stack with a layer of HfO₂, less this stack's.", "check_against_measurements": "This method missed its check: for six elements, differences between mean shifts were 0.32 V off, where 0.25 was allowed and predicting no change gives 0.44. That supports a large change's direction, and not its size. The other quantities are unchecked. No measured shift was compared for Ba. No measured shift was compared for Tl.", "limits": "There is no silicon channel, gate metal or fixed charge, and the layer was put at the interface by hand. The potentials have no explicit long-range electrostatics. PET-MAD's energies favour large dipoles more than r²SCAN's do, so it probably exaggerates differences between layers. The slab's free faces can set its gap. The melt's height is fixed by an assumed volume for each oxide, which the added thickness mostly repeats.", "note": "This is one small glass. Its step scatters from glass to glass by 0.6 to 1.2 V, depending on the layer, so only the mean of many is a prediction. A state's shares are as the DFT code divides it among the atoms, and another division would give other shares.", "zero_of_the_shifts": "The blank only adds HfO₂ to HfO₂, which should shift nothing, yet its vacuum step lies 0.26 ± 0.05 V from that of the stack with no layer, for an unknown cause. So the zero of these shifts is unsure by about that much, and those from the blank were mostly more negative than the measured ones.", "threshold_shift_of_all_cells_V": {"mean": -1.198, "standard_error": 0.087, "cells": 123, "mean_from_the_stack_with_no_layer": -0.944}, "r2SCAN": {"vacuum_step_hafnia_less_silica_eV": -2.251, "slab_gap_eV": 2.466, "highest_filled_state_shares": {"O": 0.74, "Si": 0.03, "Hf": 0.0, "Ba": 0.0, "Tl": 0.22}, "lowest_empty_state_shares": {"O": 0.41, "Si": 0.0, "Hf": 0.59, "Ba": 0.0, "Tl": 0.0}, "threshold_shift_V": 0.327, "largest_force_left_eV_per_angstrom": 0.108, "dopants": {"Ba": {"effective_coordination_number": 5.31, "oxygen_bond_angstrom": 2.732, "share_of_its_oxygens_on_Si": 0.4, "share_of_its_oxygens_on_Hf": 0.65}, "Tl": {"effective_coordination_number": 3.29, "oxygen_bond_angstrom": 2.546, "share_of_its_oxygens_on_Si": 0.46, "share_of_its_oxygens_on_Hf": 0.54}}, "Si_O_Si_bridges": 46, "oxygens_on_one_Si": 5, "O_O_bonds": 0}, "structure_from_the_learned_potentials": {"cell_angstrom": [10.5, 10.5, 29.0], "elements": "O O O O O Si O Si O O O O Si O Si O Si O Si O O O O Si O Si Si Si O Si O O O Si O Si Si O Si Si O O Si O O Si O Si O O O O O O O Si Si O O O O Si O O O O O O Si O O Si O O O O Hf O Hf Hf Hf Hf O O O O O O O Hf O O O O O O Hf O Hf Hf O O O O O O Hf O O O O Hf O Hf O O O Hf O Hf O O O O Hf O O O O O Hf Hf Hf O O Hf Hf O O Hf O Hf Hf Hf O O Ba O Ba Ba O Ba O Tl Tl Tl Tl O", "tags": "11101000101010011001111111101001000111111101001000110011101000000100001011211122222121222121112122121111212211212121222222112212221211111211211211111111111111", "positions_angstrom": [[4.83, 1.815, 10.18], [2.365, 7.822, 9.831], [5.546, 5.978, 11.131], [7.817, 4.798, 7.859], [8.006, 5.633, 11.961], [1.522, 1.25, 6.108], [5.402, 3.393, 7.602], [4.64, 0.647, 6.239], [2.951, 0.225, 13.641], [2.52, 8.545, 5.288], [3.928, 4.664, 9.592], [1.077, 5.396, 6.589], [4.631, 0.405, 9.346], [9.558, 6.74, 7.82], [8.636, 4.002, 6.703], [9.311, 0.956, 8.632], [2.566, 7.932, 11.511], [3.071, 0.876, 5.994], [10.462, 2.067, 8.461], [4.129, 8.342, 11.766], [1.885, 7.739, 13.059], [7.561, 6.751, 9.599], [4.224, 3.901, 11.923], [9.534, 5.192, 11.54], [9.888, 8.389, 13.865], [0.394, 7.207, 13.468], [4.602, 0.429, 13.765], [1.106, 8.886, 6.005], [9.558, 5.126, 9.919], [4.436, 5.568, 5.607], [0.708, 10.421, 5.545], [0.399, 2.531, 9.987], [4.964, 9.688, 5.606], [10.241, 6.297, 6.401], [1.336, 2.779, 5.502], [5.524, 9.057, 11.61], [4.115, 5.271, 11.053], [5.646, 9.917, 13.002], [4.25, 2.324, 11.609], [1.987, 0.466, 12.26], [2.908, 6.161, 11.569], [8.727, 1.541, 11.454], [2.011, 4.146, 6.135], [1.841, 9.578, 11.509], [1.316, 8.785, 7.632], [4.153, 4.334, 8.087], [2.778, 1.687, 11.55], [5.995, 3.208, 6.078], [0.04, 7.7, 5.623], [4.352, 5.691, 7.228], [10.472, 6.354, 12.119], [0.589, 6.183, 14.719], [7.597, 3.036, 5.972], [9.241, 5.176, 5.733], [3.169, 10.204, 9.203], [10.132, 2.243, 11.417], [7.009, 6.596, 11.114], [9.753, 3.099, 7.444], [6.844, 8.103, 11.722], [5.626, 4.54, 5.213], [3.855, 8.33, 7.527], [4.02, 8.399, 5.897], [4.667, 7.1, 5.161], [5.421, 1.825, 5.474], [1.115, 1.322, 7.653], [5.605, 9.896, 10.223], [2.792, 3.655, 7.488], [5.012, 0.698, 7.823], [2.661, 8.774, 8.549], [3.067, 4.83, 5.093], [10.057, 3.764, 12.136], [8.626, 5.834, 8.788], [0.935, 6.42, 17.689], [5.344, 0.7, 20.25], [2.131, 1.922, 23.906], [3.929, 3.024, 18.182], [0.349, 6.551, 19.541], [5.44, 8.337, 19.668], [7.381, 8.319, 23.479], [2.13, 5.733, 22.384], [0.381, 8.32, 23.482], [0.381, 3.069, 23.481], [7.381, 6.846, 22.091], [0.257, 4.4, 18.822], [0.38, 9.571, 21.897], [4.93, 0.386, 15.331], [0.382, 1.598, 22.091], [5.632, 7.174, 23.905], [0.381, 4.321, 21.898], [7.375, 1.486, 19.594], [9.129, 9.613, 23.852], [1.873, 3.86, 16.599], [2.036, 5.86, 20.249], [2.268, 3.226, 20.003], [9.13, 1.922, 23.905], [8.976, 0.241, 20.279], [3.882, 8.319, 23.482], [7.38, 1.597, 22.091], [3.792, 9.517, 19.708], [5.63, 5.733, 22.383], [8.716, 2.972, 20.078], [6.098, 3.07, 19.892], [5.801, 5.708, 20.248], [4.155, 10.256, 17.888], [2.13, 7.173, 23.907], [7.204, 10.103, 18.529], [5.63, 0.484, 22.38], [9.131, 7.172, 23.906], [2.042, 8.596, 19.26], [7.606, 7.252, 18.65], [3.879, 4.319, 21.9], [0.493, 9.946, 19.463], [7.38, 9.57, 21.895], [2.415, 4.636, 18.317], [3.879, 9.569, 21.898], [5.561, 7.999, 16.72], [2.128, 9.614, 23.855], [2.13, 0.484, 22.382], [0.381, 6.847, 22.092], [9.131, 0.484, 22.38], [5.63, 1.923, 23.906], [5.63, 4.365, 23.857], [9.758, 8.321, 19.787], [9.108, 5.721, 20.326], [7.38, 3.069, 23.482], [3.881, 1.597, 22.092], [7.783, 10.128, 15.933], [3.88, 6.846, 22.095], [7.378, 4.32, 21.898], [2.128, 4.364, 23.858], [7.724, 8.716, 19.87], [9.131, 5.733, 22.382], [5.627, 6.677, 18.377], [2.291, 0.471, 20.266], [7.814, 1.997, 17.737], [9.197, 0.666, 16.996], [4.168, 2.53, 20.064], [9.13, 4.362, 23.854], [0.051, 9.701, 17.488], [5.912, 9.87, 16.855], [5.631, 9.615, 23.854], [0.262, 2.896, 20.033], [7.455, 4.67, 19.728], [3.881, 3.068, 23.482], [4.966, 1.806, 12.985], [3.814, 5.991, 17.79], [2.363, 7.779, 16.346], [6.804, 4.995, 17.852], [8.573, 10.469, 13.355], [9.951, 4.345, 16.309], [0.231, 1.432, 18.66], [2.294, 1.432, 16.534], [0.549, 1.236, 12.461], [1.974, 4.374, 13.632], [8.712, 7.656, 16.007], [9.323, 9.656, 9.824], [5.705, 3.429, 16.439], [10.084, 1.674, 15.677]]}, "structure_after_r2SCAN": {"cell_angstrom": [10.5, 10.5, 29.0], "elements": "O O O O O Si O Si O O O O Si O Si O Si O Si O O O O Si O Si Si Si O Si O O O Si O Si Si O Si Si O O Si O O Si O Si O O O O O O O Si Si O O O O Si O O O O O O Si O O Si O O O O Hf O Hf Hf Hf Hf O O O O O O O Hf O O O O O O Hf O Hf Hf O O O O O O Hf O O O O Hf O Hf O O O Hf O Hf O O O O Hf O O O O O Hf Hf Hf O O Hf Hf O O Hf O Hf Hf Hf O O Ba O Ba Ba O Ba O Tl Tl Tl Tl O", "tags": "11101000101010011001111111101001000111111101001000110011101000000100001011211122222121222121112122121111212211212121222222112212221211111211211211111111111111", "positions_angstrom": [[4.802, 1.819, 10.166], [2.343, 7.791, 9.796], [5.518, 5.949, 11.173], [7.817, 4.798, 7.859], [7.988, 5.633, 11.973], [1.522, 1.25, 6.108], [5.402, 3.393, 7.602], [4.64, 0.647, 6.239], [2.776, 0.193, 13.53], [2.52, 8.545, 5.288], [3.925, 4.679, 9.585], [1.077, 5.396, 6.589], [4.623, 0.406, 9.341], [9.558, 6.74, 7.82], [8.636, 4.002, 6.703], [9.352, 0.941, 8.718], [2.499, 7.911, 11.474], [3.071, 0.876, 5.994], [10.462, 2.067, 8.461], [4.051, 8.353, 11.721], [1.829, 7.745, 13.033], [7.538, 6.728, 9.609], [4.135, 3.882, 11.905], [9.527, 5.256, 11.506], [9.865, 8.521, 13.796], [0.287, 7.289, 13.351], [4.415, 0.398, 13.706], [1.106, 8.886, 6.005], [9.536, 5.101, 9.902], [4.436, 5.568, 5.607], [0.708, 10.421, 5.545], [0.367, 2.607, 9.975], [4.964, 9.688, 5.606], [10.241, 6.297, 6.401], [1.336, 2.779, 5.502], [5.457, 9.043, 11.6], [4.075, 5.266, 11.054], [5.511, 9.901, 13.0], [4.151, 2.312, 11.564], [1.858, 0.45, 12.138], [2.861, 6.155, 11.557], [8.605, 1.805, 11.501], [2.011, 4.146, 6.135], [1.702, 9.544, 11.416], [1.316, 8.785, 7.632], [4.153, 4.334, 8.087], [2.691, 1.649, 11.438], [5.995, 3.208, 6.078], [0.04, 7.7, 5.623], [4.352, 5.691, 7.228], [10.384, 6.543, 11.937], [0.349, 6.164, 14.528], [7.597, 3.036, 5.972], [9.241, 5.176, 5.733], [3.164, 10.197, 9.209], [10.071, 2.346, 11.393], [6.974, 6.585, 11.121], [9.753, 3.099, 7.444], [6.783, 8.095, 11.726], [5.626, 4.54, 5.213], [3.855, 8.33, 7.527], [4.02, 8.399, 5.897], [4.667, 7.1, 5.161], [5.421, 1.825, 5.474], [1.115, 1.322, 7.653], [5.586, 9.899, 10.228], [2.792, 3.655, 7.488], [5.012, 0.698, 7.823], [2.661, 8.774, 8.549], [3.067, 4.83, 5.093], [10.128, 3.877, 12.15], [8.626, 5.834, 8.788], [0.451, 6.169, 17.463], [4.715, 0.419, 20.03], [1.516, 1.684, 23.677], [3.323, 2.753, 17.927], [-0.268, 6.299, 19.275], [4.839, 8.065, 19.449], [6.766, 8.081, 23.25], [1.514, 5.495, 22.155], [-0.234, 8.082, 23.253], [-0.234, 2.831, 23.252], [6.766, 6.608, 21.862], [-0.392, 4.173, 18.533], [-0.235, 9.333, 21.668], [4.618, 0.364, 15.285], [-0.234, 1.36, 21.863], [5.017, 6.936, 23.676], [-0.234, 4.083, 21.67], [6.746, 1.222, 19.409], [8.514, 9.375, 23.624], [1.293, 3.621, 16.346], [1.398, 5.625, 20.023], [1.645, 3.024, 19.752], [8.515, 1.684, 23.676], [8.378, -0.009, 20.062], [3.266, 8.081, 23.254], [6.765, 1.358, 21.862], [3.228, 9.274, 19.48], [5.015, 5.495, 22.154], [8.103, 2.708, 19.903], [5.442, 2.803, 19.704], [5.252, 5.496, 20.015], [3.58, 9.979, 17.646], [1.515, 6.934, 23.679], [6.588, 9.868, 18.384], [5.015, 0.246, 22.152], [8.516, 6.934, 23.678], [1.458, 8.397, 19.025], [7.036, 7.106, 18.302], [3.264, 4.081, 21.671], [-0.095, 9.725, 19.241], [6.765, 9.332, 21.667], [1.818, 4.414, 18.056], [3.264, 9.331, 21.669], [4.933, 7.772, 16.475], [1.513, 9.376, 23.627], [1.515, 0.246, 22.153], [-0.234, 6.609, 21.863], [8.516, 0.246, 22.151], [5.015, 1.685, 23.677], [5.015, 4.127, 23.629], [9.183, 8.086, 19.541], [8.469, 5.493, 20.086], [6.765, 2.83, 23.253], [3.266, 1.359, 21.864], [7.31, 9.914, 15.8], [3.265, 6.607, 21.866], [6.763, 4.082, 21.669], [1.512, 4.126, 23.63], [7.147, 8.434, 19.657], [8.516, 5.495, 22.154], [5.082, 6.435, 18.123], [1.739, 0.275, 20.031], [7.18, 1.773, 17.568], [8.649, 0.546, 16.83], [3.504, 2.232, 19.801], [8.515, 4.124, 23.626], [-0.547, 9.499, 17.268], [5.422, 9.615, 16.686], [5.016, 9.376, 23.626], [-0.363, 2.725, 19.802], [6.838, 4.363, 19.502], [3.266, 2.83, 23.254], [4.81, 1.781, 12.963], [3.277, 5.71, 17.55], [1.989, 7.642, 16.218], [6.233, 4.763, 17.64], [8.388, 10.538, 13.226], [9.468, 4.28, 15.888], [-0.38, 1.21, 18.476], [1.776, 1.197, 16.254], [0.449, 1.253, 12.384], [1.953, 4.402, 13.646], [8.504, 7.652, 15.825], [9.46, 9.498, 9.68], [5.06, 3.315, 16.148], [9.501, 1.523, 15.46]]}, "run_times": ["melt and quench of 2 cells with the learned potential PET-MAD, 64 runs (158 atoms): 1,939 to 5,186 s each on 4 vCPUs (AMD EPYC, Intel Xeon).", "r²SCAN relaxation, 123 runs (158 atoms): 122 to 1,612 s each on 16 vCPUs (AMD EPYC, Intel Xeon).", "HSE06 single point, 4 runs (158 atoms): 371 to 1,193 s each on 16 vCPUs (AMD EPYC, Intel Xeon)."]}